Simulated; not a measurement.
{"formula": "SrZnBe2F8", "space_group": "C2/m", "property": "orbital make-up of the electronic states", "method": {"name": "r²SCAN, with Löwdin's projections of the states", "program": "our DFT code", "known_error": "In our tests on 61 crystals, our DFT code and VASP agreed within 0.05 eV on a centre and 1 point on a share nine times in ten, but another choice of orbitals often changes a share by 10 to 60% of itself, and typically moves a centre by 0.1 eV, or by 0.3 for an early metal's d and 0.7 for a metal's p."}, "notes": ["Our DFT code projects the states on free atoms' orbitals, made orthogonal by Löwdin's method, and our own script averages over energy, so counts and shares are approximate.", "A shell's centre is the mean energy of the middle 80% of its filled states, over all its element's atoms, and its marks are the means around their 10% and 90% points. Its count includes its share of the bonds, so a formally empty shell has one too.", "What a shell has below the lowest energy that is counted, as in the 2s bands of N, O and F, is left out, so its count can be short.", "In our tests against measurement (in arXiv:1505.05245 and arXiv:2007.11150), r²SCAN put the d states of Zn and Cd 1.6 to 3.2 eV too high.", "Energies are from the valence-band top, and states are counted down to −12 eV, or −17 for Zn 3d. A shell may have gaps between its marks, so its centre is a mean and needn't be a level. Weight in a distant band can pull a mark far out, and the centre too.", "The shares of the highest filled and the lowest empty state are means over any states that are degenerate with them. Those within 0.3 eV can differ, since a flatter band nearby can outweigh that state.", "The empty d shell of Sr is projected on for the shares, and not for the counts.", "The d shell of Sr is wide enough to take in part of the neighbours' states, so its weight in the filled states can be too high.", "The remaining notes are on the crystal's structure and ground state.", "The gap of a halide in r²SCAN is typically 25 to 35% too narrow, by our tests."], "caution": "Some of these results are doubtful; see the notes after them.", "structure": {"cell": {"a": 7.822, "b": 5.291, "c": 7.295, "beta": 94.27}, "sites": [["Sr", "2a", 0, 0, 0], ["Zn", "2c", 0, 0, 0.5], ["Be", "4i", 0.3748, 0, 0.721], ["F", "4i", 0.2461, 0, 0.5546], ["F", "4i", 0.3018, 0, 0.9133], ["F", "8j", 0.0131, 0.2561, 0.2857]], "relaxed_in": "r²SCAN", "starting_structure": "a calculated one from the Alexandria database"}, "values": {"filled_shells": {"Zn 3d": {"electrons_per_atom": 10.0, "centre_eV": -2.37, "lower_mark_eV": -4.3, "upper_mark_eV": -0.4}, "F 2p": {"electrons_per_atom": 5.7, "centre_eV": -2.36, "lower_mark_eV": -4.4, "upper_mark_eV": -0.9}}, "shares_within_0.3_eV_of_the_valence_band_top_percent": {"F 2p": 55, "Zn 3d": 42, "the rest": 2}, "shares_within_0.3_eV_of_the_conduction_band_bottom_percent": {"F 2p": 4, "Sr 4d": 2, "the rest": 94}, "shares_of_the_highest_filled_state_percent": {"F 2p": 57, "Zn 3d": 41, "the rest": 2}, "shares_of_the_lowest_empty_state_percent": {"F 2p": 2, "Sr 4d": 2, "the rest": 96}}, "ground_state": {"method": "r²SCAN", "program": "our DFT code", "energy_above_hull_meV_per_atom": 38, "magnetic_order": "none"}, "notes_on_the_results": {"notes": ["The rest of the states lies in shells that aren't named, such as most elements' outer s, or in no orbital, as between the atoms. At the conduction-band bottom it is so large that the named shells are a poor description. Most metals' empty p shells aren't projected on, so their neighbours' counts and shares take in part of that weight."]}, "run_times": {"this_property": ["Our DFT code, r²SCAN single point with density of states, 2 runs (12 atoms, 144 k-points, 1,352-point k-mesh for the density of states): 23 to 32 s each on 16 vCPUs (Intel Xeon).", "Of these, the runs added for the analysis of the shells (methods run: r²SCAN) used 6.1 vCPU-minutes.", "Of these, the runs added for the analysis of the band edges (methods run: r²SCAN) used 8.5 vCPU-minutes.", "A calculation may also rest on runs that weren't added for it."]}}